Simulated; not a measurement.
{"formula": "Cs4La3USe8", "space_group": "R-3m", "property": "magnetic ground state among collinear orders", "method": {"name": "r²SCAN+rVV10", "program": "dft", "known_error": "On compounds of Ce, Yb and the actinides in our tests, it told rightly whether a magnet has a net moment or is an antiferromagnet in 29 of 41, and gave moments to 30 of 43 that have no magnetic order. Its competing phases and elements may have used any of our builds. Put on one zero, their energies agreed within 0.13 meV per atom in nine of ten, but about one magnetic run in fifty ended in another state."}, "notes": ["The moments are spins alone, and a site's is that within a sphere whose radius is about 0.4 of its atom's shortest bond.", "The values with spin–orbit coupling rest on a further run, with no atom moved and the spins started along c. All the others leave it out. A small change in an actinide's spin doesn't show that the coupling matters little.", "A partly filled 5f shell has several states in r²SCAN, and a calculation can end in one that is up to 0.1 eV per atom above the lowest, with another gap and another ranking of the magnetic orders.", "The moments on uranium are the spins alone, without the orbital moment, which opposes the spin and is usually as large or larger. The real moments on uranium, and their order, may be quite different, or they may vanish.", "r²SCAN puts the filled 5f levels of uranium too high and the empty ones too low, so the real gap may be much wider than r²SCAN's.", "The ground state's band edges weren't searched for again with spin–orbit coupling, so its gap with that may be too wide. The ground state's two gaps alone don't show whether spin–orbit coupling has inverted the bands.", "With spin–orbit coupling a gap in r²SCAN+rVV10 is usually too narrow, unless the bands are inverted, so it needn't be nearer the real one than the gap without."], "caution": "Some of these results are doubtful; see the notes after them.", "values": {"magnetic_order": "antiferromagnetic", "kind_of_order_is_decided_in_this_method": false, "net_moment_μB_per_formula_unit": 0.0, "site_moments_μB": {"U": [2.73, -2.73]}, "with_spin_orbit": {"sizes_of_spin_moments_μB": {"U": 2.59}}, "without_it_on_the_same_k_points": {"sizes_of_spin_moments_μB": {"U": 2.73}}, "list_of_orders": [{"order": "the ground state's order (spins opposed in 2/3 of the U–U pairs at 8.85 Å and 2/3 at 9.77 Å)", "energy_meV_per_magnetic_atom": -0.1}, {"order": "spins opposed in 2/3 of the U–U pairs at 8.85 Å and 1/3 at 9.77 Å", "energy_meV_per_magnetic_atom": 0.0}, {"order": "spins opposed in none of the U–U pairs at 8.85 Å and all at 9.77 Å", "energy_meV_per_magnetic_atom": 0.0}, {"order": "parallel spins", "energy_meV_per_magnetic_atom": 0}]}, "structure": {"cell": {"a": 8.864, "c": 24.965}, "sites": [["Cs", "3a", 0, 0, 0], ["Cs", "9e", 0.5, 0, 0], ["La", "9d", 0.5, 0, 0.5], ["U", "3b", 0, 0, 0.5], ["Se", "6c", 0, 0, 0.2313], ["Se", "18h", 0.1645, 0.8355, 0.5641]], "relaxed_in": "r²SCAN+rVV10", "starting_structure": "a calculated one from the Alexandria database"}, "ground_state": {"method": "r²SCAN+rVV10", "program": "dft", "energy_above_hull_meV_per_atom": 1}, "notes_on_the_results": {"notes": ["By their coarse meshes of k-points, the list's energies can be several meV off.", "The magnetic order is undecided, since the orders that were compared may have ended in different structures or states. The values are for the one that ends lowest. Spins are opposed in 2/3 of the U–U pairs at 8.86 Å and in 2/3 at 9.77 Å. The spins form alternating (012) layers, 6.5 Å apart. With its spins parallel, the net moment is 3.00 μB per formula unit, which counts the spin outside the spheres too.", "This is the lowest state found from five collinear starts. The list's distances and energies, per U, are from rougher runs with fewer k-points, on the structure relaxed from parallel spins. With the two compared states relaxed and with the full k-points, this state lies 19.1 meV per U below parallel spins. The list leaves out the state without moments, which lies at +1943.", "The spins lie far apart for so large a coupling. So the final difference probably comes from a distortion or a state that only one of the orders reached."]}}